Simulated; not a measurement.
{"layers_of": "AlF", "formula": "AlF", "series": "Only the coverage changes.", "face": "γ-TiAl(110)", "about": "Part of a network of reactions for the thermal atomic layer deposition of TiAl on itself. The slab was cut from the crystal at rev-vdW-DF2's lattice (a = 2.808, c = 4.064 Å), and is 8.4 Å thick, with its lowest 57% of atoms held and Al outermost. Its indices are those of the usual four-atom cell, whose a is √2 times that one. In rev-vdW-DF2 it had the lowest surface energy, by only 1 to 3%, of 8 endings of 5 low-index faces that aren't polar, each in its smallest cell, at chemical potentials midway between those of the film's equilibria with its two neighbouring solids. In rev-vdW-DF2's tests of this slab with Cl, CO and an adatom, a finer k-mesh than the energies' moved an energy of adsorption by up to 0.02 eV (1.3%), a wider cell (where the site was the same) by 0.02 eV (1.4%), and more held layers by 0.09 eV (6.0%), where the percentages are of those energies' mean size. The film is taken to be this form of the crystal, though it may grow in another, or be amorphous. The clean slab has no moment in rev-vdW-DF2, but r²SCAN+rVV10 has a magnetic state that is 5 meV an atom lower, which isn't used.", "method": "Plane-wave PAW DFT in our DFT code. rev-vdW-DF2 made the structures and vibrations, from starts that learned potentials proposed, and r²SCAN+rVV10, optB88-vdW and RPBE are single points on those structures. optB88-vdW is close kin to rev-vdW-DF2, so their agreement shows little. RPBE has no dispersion, so it binds large fragments too weakly, to the slab and to each other. A star marks what is adsorbed. Energies are electronic, with no zero-point energy unless they say so. PET-MAD ran with D3 dispersion. The slab is Al48Ti36, with its lowest 48 atoms held, in a cell of 1.37 nm² by 27.5 Å, with a dipole correction. Its k-mesh is 2×2 shifted for structures and 3×3 for energies, which are extrapolated from a Gaussian smearing of 0.2 eV. Each energy had a search for lower electronic states. rev-vdW-DF2's also tested for a magnet, and the other methods have spin only where it found one. Each layer is the lowest that was found with every copy whole and touching the slab, and with no atom of the slab over about 1.8 Å from its site. It has to repeat with the cell, so an order that doesn't fit is missed. Copies may not come within bonding distance, of about 1.25 single bonds, except by metal, Si or B atoms, or as bare P. Nothing here tests a layer against breaking up, or against a compound of the film.", "known_errors": ["Against 9 binding energies of H, O and small molecules on Ru, Rh and Ir, derived from measurements, the mean absolute error was 0.33 eV (29% of the mean size) in rev-vdW-DF2, 0.49 (43%) in r²SCAN+rVV10, 0.33 (29%) in optB88-vdW and 0.29 (25%) in RPBE. In rev-vdW-DF2, all of them were too strong. RPBE's error is mostly that of NH₃ and two alkanes, which it binds too weakly or not at all. In rev-vdW-DF2, 7 differences between them of over 0.2 eV (0.61 on average) were 25% off, and 100% had the right sign. So rev-vdW-DF2 missed our pass mark (0.2 eV and 25%, with differences under 50% off and 85% right in sign). Trends between faces are barely tested. No measured case had a halogen, a precursor or a large ligand, or was on Mo or a compound.", "Against the 7 densest layers seen in vacuum on Ru and Rh, the mean absolute error was 0.10 of a layer (17% of the mean size) in rev-vdW-DF2, 0.14 (23%) in r²SCAN+rVV10, 0.10 (17%) in optB88-vdW and 0.08 (14%) in RPBE. Ours end where one more molecule binds by under 30 kT, partly at assumed temperatures, and Cl's and Br's were 56% and 31% too dense in rev-vdW-DF2, though slow sticking may limit the measured ones. Against 2 measured falls of binding with coverage on Ru, the mean absolute error was 0.18 eV (41% of the mean size) in rev-vdW-DF2, 0.15 (34%) in r²SCAN+rVV10, 0.18 (40%) in optB88-vdW and 0.07 (16%) in RPBE. So rev-vdW-DF2 met our pass mark (20% in the layers, and 0.2 eV and 50% in the falls). No measured case was of a large ligand, or on Mo or a compound.", "For 42 random fragments and faces, a search twice as long from another seed differed by 0.010 eV a copy on average over 216 counts (4% of their mean change with coverage), and 0.24 at worst, where no atom of the slab had moved by over 0.8 Å. Where one had, it was 0.037 eV a copy on average over 69 counts (11% of their mean change with coverage), and 0.23 at worst.", "In 54 random cases with no spin in the narrower cells, VASP's r²SCAN+rVV10 gave the changes in a copy's mean energy with coverage within 0.011 eV of this program's on average (2.4% of their mean size), and 0.05 eV at worst."], "search": "At each count the learned potential PET-MAD began 80 to 128 relaxations, of ordered and random arrangements and of changes to the lowest. Another learned potential also ranked the lowest, with short anneals. DFT relaxed up to 4 of each count, and a lower one may exist.", "reaction": "AlF(g) → AlF*", "how_to_read": "A further copy's energy is the mean for those added since the row before. Structures have z from the clean slab's highest atom. Only the last listed copy vibrates, with everything else still, and it needn't be a typical one.", "clean_face_in_rev-vdW-DF2": {"sides_Å": [[12.19, 0.0], [-4.06, 11.23]], "repeats_of_its_smallest_cell": 12, "work_function_eV": 4.29, "highest_atoms_Å": "Ti 6.10 0.00 -1.32; Ti 2.03 0.00 -1.32; Ti 10.16 0.00 -1.32; Ti 6.09 2.81 -1.32; Ti 2.03 2.81 -1.32; Ti 10.16 2.81 -1.32; Ti 6.09 5.62 -1.32; Ti 2.03 5.62 -1.32; Ti -2.03 5.62 -1.32; Ti 6.09 8.43 -1.32; Ti 2.03 8.43 -1.32; Ti -2.03 8.42 -1.32; Al 8.13 1.40 0.00; Al 4.06 1.40 0.00; Al 0.00 1.40 0.00; Al 8.13 4.21 0.00; Al 4.06 4.21 0.00; Al 0.00 4.21 0.00; Al 8.13 7.02 0.00; Al 4.06 7.02 0.00; Al 0.00 7.02 0.00; Al 8.13 9.83 0.00; Al 4.06 9.83 0.00; Al 0.00 9.83 0.00"}, "layers": [{"copies": 1, "per_nm²": 0.7, "in_rev-vdW-DF2": {"copies_by_their_bonds": {"Al to 4 Al and 1 Ti": 1}, "bonds_to_the_slab_Å": {"Al–Al": "2.84 to 2.85", "Al–Ti": "2.54"}, "mean_bader_charge_e": -0.29, "work_function_eV": 4.63, "largest_move_of_a_slab_atom_Å": 0.14, "the_last_copy's_wavenumbers_cm-1": "54 84 130 191 208 794", "structure_Å": "Al 2.03 8.42 1.18; F 2.03 8.42 2.85"}}, {"copies": 3, "per_nm²": 2.2, "mean_of_all_copies_eV": {"rev-vdW-DF2": -2.05, "r²SCAN+rVV10": -2.57, "optB88-vdW": -1.97, "RPBE": -1.82}, "in_rev-vdW-DF2": {"copies_by_their_bonds": {"Al to 4 Al and 1 Ti": 3}, "bonds_to_the_slab_Å": {"Al–Al": "2.72 to 2.98", "Al–Ti": "2.54 to 2.56"}, "to_the_nearest_other_copy_Å": "4.18 to 5.08", "mean_bader_charge_e": -0.27, "work_function_eV": 5.25, "largest_move_of_a_slab_atom_Å": 0.2, "the_last_copy's_wavenumbers_cm-1": "54 82 126 194 208 803", "structure_Å": "Al 2.07 8.68 1.19; F 2.13 8.70 2.86; Al -2.06 8.08 1.20; F -2.13 8.09 2.86; Al 10.16 3.01 1.18; F 10.17 3.00 2.85"}}, {"copies": 6, "per_nm²": 4.4, "mean_of_all_copies_eV": {"rev-vdW-DF2": -2.08, "r²SCAN+rVV10": -2.62, "optB88-vdW": -1.99, "RPBE": -1.78}, "in_rev-vdW-DF2": {"copies_by_their_bonds": {"Al to 4 Al and 1 Ti": 6}, "bonds_to_the_slab_Å": {"Al–Al": "2.79 to 3.06", "Al–Ti": "2.60 to 2.78"}, "to_the_nearest_other_copy_Å": "1.83 to 1.93", "contacts_of_bonding_length_between_copies": {"Al–Al": 5, "Al–F": 4}, "work_function_eV": 4.83, "largest_move_of_a_slab_atom_Å": 0.15, "the_last_copy's_wavenumbers_cm-1": "52 137 179 196 279 768"}}, {"copies": 9, "per_nm²": 6.6, "mean_of_all_copies_eV": {"rev-vdW-DF2": -2.03, "r²SCAN+rVV10": -2.58, "optB88-vdW": -1.95, "RPBE": -1.73}, "in_rev-vdW-DF2": {"copies_by_their_bonds": {"Al to 4 Al and 1 Ti": 9}, "bonds_to_the_slab_Å": {"Al–Al": "2.72 to 3.08", "Al–Ti": "2.56 to 2.84"}, "to_the_nearest_other_copy_Å": "1.82 to 4.03", "contacts_of_bonding_length_between_copies": {"Al–Al": 7, "Al–F": 6}, "mean_bader_charge_e": -0.19, "work_function_eV": 4.96, "largest_move_of_a_slab_atom_Å": 0.14, "the_last_copy's_wavenumbers_cm-1": "123 185 199 331 386 466"}}, {"copies": 12, "per_nm²": 8.8, "mean_of_all_copies_eV": {"rev-vdW-DF2": -2.07, "r²SCAN+rVV10": -2.62, "optB88-vdW": -1.98, "RPBE": -1.7}, "in_rev-vdW-DF2": {"copies_by_their_bonds": {"Al to 4 Al and 1 Ti": 8, "Al to 2 Al and 1 Ti": 2, "Al to 3 Al and 1 Ti": 2}, "bonds_to_the_slab_Å": {"Al–Al": "2.66 to 3.16", "Al–Ti": "2.61 to 3.06"}, "to_the_nearest_other_copy_Å": "1.82 to 1.90", "contacts_of_bonding_length_between_copies": {"Al–Al": 13, "Al–F": 12}, "work_function_eV": 4.36, "largest_move_of_a_slab_atom_Å": 0.21, "the_last_copy_is_bonded": "Al to 3 Al and 1 Ti", "the_last_copy's_wavenumbers_cm-1": "127 191 210 334 371 388"}}, {"copies": 13, "per_nm²": 9.5, "mean_of_all_copies_eV": {"rev-vdW-DF2": -2.06, "r²SCAN+rVV10": -2.62, "optB88-vdW": -1.98, "RPBE": -1.69}, "in_rev-vdW-DF2": {"copies_by_their_bonds": {"Al to 4 Al and 1 Ti": 7, "Al to 2 Al and 1 Ti": 4, "Al to 2 Al": 2}, "bonds_to_the_slab_Å": {"Al–Al": "2.61 to 3.11", "Al–Ti": "2.60 to 3.06"}, "to_the_nearest_other_copy_Å": "1.77 to 1.92", "contacts_of_bonding_length_between_copies": {"Al–F": 13, "Al–Al": 17}, "mean_bader_charge_e": -0.16, "work_function_eV": 4.28, "largest_move_of_a_slab_atom_Å": 0.29, "the_last_copy_is_bonded": "Al to 4 Al and 1 Ti", "the_last_copy's_wavenumbers_cm-1": "124 200 204 316 369 473"}}, {"per_nm²": 11.0, "mean_of_all_copies_eV": {"r²SCAN+rVV10": -2.45, "optB88-vdW": -1.85, "RPBE": -1.56}, "in_rev-vdW-DF2": {"copies_by_their_bonds": {"Al to 2 Al": 4, "Al to 2 Al and 1 Ti": 4, "Al to 4 Al and 1 Ti": 3, "Al to 3 Al and 1 Ti": 2, "Al to 4 Al and 2 Ti": 1, "Al to 1 Al": 1}, "bonds_to_the_slab_Å": {"Al–Al": "2.54 to 3.17", "Al–Ti": "2.56 to 3.24"}, "to_the_nearest_other_copy_Å": "1.80 to 2.59", "contacts_of_bonding_length_between_copies": {"Al–Al": 20, "Al–F": 12}, "work_function_eV": 5.74, "largest_move_of_a_slab_atom_Å": 0.27, "the_last_copy_is_bonded": "Al to 4 Al and 1 Ti", "the_last_copy's_wavenumbers_cm-1": "180 212 220 236 331 551"}}, {"copies": 16, "per_nm²": 11.7, "mean_of_all_copies_eV": {"rev-vdW-DF2": -1.89, "r²SCAN+rVV10": -2.42, "optB88-vdW": -1.83, "RPBE": -1.53}, "in_rev-vdW-DF2": {"copies_by_their_bonds": {"Al to 4 Al and 1 Ti": 5, "Al to 1 Al": 3, "Al to 2 Al and 1 Ti": 2, "Al to 3 Al and 1 Ti": 2, "Al to 2 Al": 2, "no bond to the slab": 1, "Al to 1 Al and 1 Ti": 1}, "bonds_to_the_slab_Å": {"Al–Al": "2.55 to 3.17", "Al–Ti": "2.59 to 3.21"}, "to_the_nearest_other_copy_Å": "1.78 to 2.61", "contacts_of_bonding_length_between_copies": {"Al–Al": 24, "Al–F": 13}, "work_function_eV": 5.35, "largest_move_of_a_slab_atom_Å": 0.18, "the_last_copy_is_bonded": "Al to 1 Al", "the_last_copy's_wavenumbers_cm-1": "71 90 161 189 250 760"}}], "denser_layers": "With 17 copies DFT's relaxations left no such layer: a copy broke up (3 starts). So the last row is where the search ended, and a real layer may saturate before or after it.", "lower_structures": ["In rev-vdW-DF2, with 15 in the cell, a start in which a copy rose out of contact with the slab ended 0.38 eV a cell lower, so that layer is at best metastable.", "In rev-vdW-DF2, with 16 in the cell, a start in which a copy rose out of contact with the slab ended 0.58 eV a cell lower, so that layer is at best metastable."], "run_times": ["a search for a fragment's layers with the learned potential PET-MAD (132 atoms): 5,185 s on 16 vCPUs (AMD EPYC).", "anneals by molecular dynamics, and relaxations with a learned potential, and not DFT, 9 runs (86 to 118 atoms): 31 to 134 s each on one shared H100.", "relaxations with a learned potential, and not DFT, 9 runs (86 to 118 atoms): 1 to 3 s each on one shared H100.", "rev-vdW-DF2 relaxation of a slab in our DFT code, 33 runs (84 to 118 atoms): 24 to 246 s each on 16 vCPUs (AMD EPYC, Intel Xeon).", "rev-vdW-DF2 single point on a slab in our DFT code, with a search for lower electronic states, 10 runs (84 to 116 atoms): 22 to 519 s each on 16 vCPUs (AMD EPYC).", "r²SCAN+rVV10 single point on a slab in our DFT code, with a search for lower electronic states, 9 runs (84 to 116 atoms): 122 to 304 s each on 16 vCPUs (AMD EPYC).", "optB88-vdW single point on a slab in our DFT code, with a search for lower electronic states, 9 runs (84 to 116 atoms): 37 to 86 s each on 16 vCPUs (AMD EPYC).", "RPBE single point on a slab in our DFT code, with a search for lower electronic states, 9 runs (84 to 116 atoms): 27 to 65 s each on 16 vCPUs (AMD EPYC).", "rev-vdW-DF2 force constants of an adsorbate by finite differences in our DFT code, 8 runs (86 to 116 atoms): 186 to 254 s each on 16 vCPUs (AMD EPYC)."]}